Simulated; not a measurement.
{"formula": "Cs4U(SCN)8", "space_group": "P4/n", "property": "lattice thermal conductivity", "of": {"temperature_K": 600}, "method": {"name": "the phonons' Boltzmann equation with three-phonon, four-phonon and isotope scattering but none by spins, and wave-like tunnelling between branches, on forces from r²SCAN+rVV10", "program": "The DFT code, phono3py 4.13 and FourPhonon 1.3, with our own scripts for the force constants", "known_error": "In our tests near 300 K, some in PBEsol, crystals that were too anharmonic for this method or had imaginary modes came out at 0.3 to 4 times the measured value."}, "notes": ["The crystal is taken as perfectly ordered, and any mixing of its elements on one kind of site, as in a solid solution, would usually lower the conductivity, and greatly if their masses differ widely.", "The forces are those of the ferromagnetic state that was calculated, at 0 K. Heat that the spins carry is left out, and so is their scattering of phonons. That scattering would lower the lattice's part, above all where the spins are disordered. In our test at 300 K, MnF₂, MnO and MnTe, and NiO and Fe₂O₃ with a U, came out at 0.7 to 1.4 times their measured conductivities, but Cr₂O₃ at 3.4 times.", "An element's sites are numbered in the order in which the structure lists them.", "Wavevectors q are in the reciprocal axes of the conventional cell.", "The vibrations are calculated without spin–orbit coupling, which can shift them with such heavy atoms.", "The remaining notes are on the crystal's structure and ground state.", "A partly filled 5f shell has several states in r²SCAN, and a calculation can end in one that is up to 0.1 eV per atom above the lowest, with another gap and another ranking of the magnetic orders.", "The ground state's moments on uranium are the spins alone, without the orbital moments that spin–orbit coupling brings. The real moments on uranium, and their order, may be quite different, or they may vanish.", "r²SCAN puts the filled 5f levels of uranium too high and the empty ones too low, so the real gap may be much wider than r²SCAN's.", "With spin–orbit coupling a gap in r²SCAN+rVV10 is usually too narrow, so it needn't be nearer the real one than the gap without.", "r²SCAN+rVV10 can choose the wrong magnetic order, or give one to a crystal that really has none."], "caution": "Some of these results are doubtful; see the notes after them.", "structure": {"origin_choice": 2, "cell": {"a": 11.642, "c": 11.269}, "sites": [["Cs", "8g", 0.0899, 0.6082, 0.2454], ["U", "2c", 0.25, 0.25, 0.3064], ["C", "8g", 0.0013, 0.3478, 0.1407], ["C", "8g", 0.0213, 0.1687, 0.4986], ["N", "8g", 0.0841, 0.1983, 0.4223], ["N", "8g", 0.086, 0.3207, 0.1909], ["S", "8g", 0.067, 0.8757, 0.4015], ["S", "8g", 0.117, 0.6161, 0.9245]], "relaxed_in": "r²SCAN+rVV10", "starting_structure": "a calculated one from the Open Quantum Materials Database"}, "values": {"conductivity_W_per_m_K": null}, "ground_state": {"method": "r²SCAN+rVV10", "program": "dft", "energy_above_hull_meV_per_atom": 139, "magnetic_order": "ferromagnetic", "kind_of_order_is_decided_in_this_method": false}, "notes_on_the_results": {"notes": ["The conductivity isn't settled, since at 600 K the calculated widths of its phonons are on average 81.2% of their frequencies, counting none as over 100%, and we trust this perturbation theory only up to 8%. Without four-phonon scattering, whose calculated rates are unsure once they are so high, the mean width would be 16.3%. The fitted force constants give no imaginary phonon.", "The solution itself came to 0.99 W/(m K), as a mean over directions. That and the figures below may be far off, and count as no values. In our tests, crystals that were too anharmonic mostly came out at 0.4 to 0.9 times their measured conductivities, but CuI at 4 times. The force constants were fitted to the forces in 36 randomly displaced supercells, with Born charges found by perturbation theory with PBEsol+U, on the crystal as relaxed in that, with a U of 4 eV on uranium.", "By direction, the solution came to 0.94 W/(m K) in the plane of a and b, and 1.10 along c.", "The heat capacity is 1.37 MJ/(m³ K). In displacements as large as classical thermal motion's, the cubic forces are 26% of the harmonic ones. The strongest bonds set that figure, which says little of a loosely held atom. Over all the modes, most of which carry little heat, the phonons' widths are on average 81.2% of their frequencies, and would be 16.3% without four-phonon scattering. Four-phonon collisions make 81% of the scattering of those that carry the heat.", "Half of the heat is carried by phonons below 16 cm⁻¹, and nine tenths below 171, in a spectrum that reaches 2138 and whose widest gap runs from 868 to 2065. Half is carried by free paths of over 0.36 nm, in modes that hold 0.33% of the heat capacity. Half is carried by phonons that are faster than 1.1 km/s, and half by those that live longer than 0.33 ps. These medians follow whichever modes still carry the heat, so more scattering can raise them.", "By frequency, in steps of 25 cm⁻¹ from zero, the shares of the heat are 73, 9, 2, 2, 2, 0, 3, 4 and 2%, with 4% above 225. By branch, counted from the lowest at each wavevector, the first 6 carry 26, 22, 22, 2, 2 and 1%, and the other 168 together 25%.", "These are the 8 modes with the largest shares of the heat on this mesh of 125 wavevectors, each with its number of equivalent wavevectors, its frequency, speed and lifetime, and their joint share: branch 3 at q = (1/5, 0, 0), ×4, 14 cm⁻¹, 2.3 km/s, 0.48 ps, 8.4%; branch 3 at q = (1/5, 0, 1/5), ×8, 19 cm⁻¹, 1.9 km/s, 0.33 ps, 6.8%; branch 1 at q = (1/5, 0, 0), ×4, 7 cm⁻¹, 1.1 km/s, 1.6 ps, 6.3%; branch 1 at q = (0, 0, 1/5), ×2, 7 cm⁻¹, 1.2 km/s, 2.2 ps, 5.0%; branch 2 at q = (0, 0, 1/5), ×2, 7 cm⁻¹, 1.2 km/s, 2.2 ps, 5.0%; branch 2 at q = (1/5, 0, 0), ×4, 7 cm⁻¹, 1.2 km/s, 0.97 ps, 4.5%; branch 1 at q = (1/5, 0, 1/5), ×8, 10 cm⁻¹, 1.2 km/s, 0.55 ps, 4.1%; branch 3 at q = (0, 0, 1/5), ×2, 15 cm⁻¹, 2.3 km/s, 0.42 ps, 3.7%. The modes nearest Γ also stand for the longer waves that the mesh misses, so their shares, and those of the lowest frequencies, depend on the mesh. The four-phonon rates are sampled at random, so the lifetime and share of a mode that is scattered mostly that way can be far off.", "It would be 4% higher without four-phonon scattering, the same with one isotope of each element, and the same by relaxation times. Tunnelling between modes gives 100% of it, or 0.99 W/(m K), which is left out of the shares of the heat above. In grains of 100 nm, whose walls scatter every phonon, it is 0.99 W/(m K), or 100% as much. That includes 0.99 W/(m K) of tunnelling, which was calculated again with the walls' scattering added to the modes' widths. Of the heat in those grains, tunnelling aside, half is carried below 16 cm⁻¹ and nine tenths below 171, and the lowest three branches carry 70%. With tunnelling, the conductivity within such a grain is 0.94 W/(m K) along a, 0.94 along b and 1.10 along c. Tunnelling isn't calculated again for the mean values without four-phonon scattering and with one isotope of each element, but is held at 0.99 W/(m K).", "By the fitted force constants, the lowest optical mode at Γ is 22 cm⁻¹, moving the atoms mostly perpendicular to c, with 62% of its kinetic energy on Cs and 26% on S (19% on S1); and the lowest mode of the waves that double the cell, at Z, is 15 cm⁻¹, moving the atoms mostly perpendicular to c, with 45% of its kinetic energy on Cs, 21% on U and 18% on S (13% on S1). Under 40 cm⁻¹ the fit can be off by tens of cm⁻¹, and can hide a weak instability. A mode can be low because its atoms are heavy, so these shares needn't show which atom is held most loosely.", "At 600 K its phonons are strongly damped. Heat then also shifts their frequencies, which is left out, and can change the value by a third or more. The widths and the four-phonon share may be too high, and the conductivity too low, since the crystal has stiff bonds, with phonons up to 2138 cm⁻¹, and where such bonds swing, as in a molecular ion, this method can overstate four-phonon scattering.", "A separate calculation of its harmonic spectrum, by frozen waves, found no imaginary mode at its own wavevectors.", "The remaining notes are on the crystal's structure and ground state.", "The magnetic order is undecided, since the lowest states are too close to rank with confidence. The spins lie 9.3 Å or more apart and hardly couple, so they would be paramagnetic at all but the lowest temperatures.", "The ground state's band edges weren't searched for again with spin–orbit coupling, so its gap with that may be too wide."]}, "run_times": {"this_property": ["Drawing of randomly displaced supercells: 7 s on 4 vCPUs (AMD EPYC).", "r²SCAN+rVV10 single point, 39 runs (spin-polarised): from 2.5 min (174 atoms, 1 k-point) to 26 min (290 atoms, 4 k-points) on 16 vCPUs, summing to 6.1 h.", "r²SCAN+rVV10 single point (290 atoms, 4 k-points, spin-polarised): 12 min on 32 vCPUs (Intel Xeon).", "PBEsol+U single point, 3 runs (58 atoms, spin-polarised): from 84 s (8 k-points) to 19 min (36 k-points) on 16 vCPUs (Intel Xeon), summing to 26 min.", "PBEsol+U search for the lowest filling of the orbitals (58 atoms, 2 k-points, spin-polarised, light settings): 3.9 min on 16 vCPUs (Intel Xeon).", "PBEsol+U relaxation (58 atoms, 8 k-points, spin-polarised, 8 steps): 3.6 min on 16 vCPUs (AMD EPYC).", "PBEsol+U single point with band energies, 3 runs (58 atoms, 36 k-points, spin-polarised): from 2.4 min (bands at 5 k-points) to 3.1 min (bands at 15 k-points) on 16 vCPUs, summing to 7.9 min.", "PBEsol+U DFPT permittivity and Born charges with their ground state (58 atoms, 3×3×3 k-mesh, 4×4×4 k-mesh for the field's response in a reduced basis, spin-polarised): 33 min on 32 vCPUs (Intel Xeon).", "phono3py and FourPhonon, phonon Boltzmann transport with three-phonon scattering and randomly sampled four-phonon processes, after a fit of force constants to given forces (58 atoms, 125 three-phonon q-points): 16 min on 16 vCPUs (AMD EPYC).", "Together these used 136 vCPU-hours."]}}